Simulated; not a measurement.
{"formula": "Ti3VGa2", "space_group": "Cmmm", "property": "plasma frequency and Fermi velocity", "method": {"name": "r²SCAN", "program": "The DFT code and BoltzTraP2 26.3.1", "known_error": "In our tests on 28 metals, its plasma frequencies missed the measured ones by 13% in the median and were mostly too high, most of all in the magnets Fe and FeSn, at 1.7 and 2.6 times the measured."}, "notes": ["BoltzTraP2 interpolated the bands from 2508 irreducible k-points. The sums over the Fermi surface are at 300 K, without spin–orbit coupling. The plasma frequency is Drude's, unscreened. All electrons are taken to have one mean free path λ, which isn't calculated. Correlations that make electrons heavier are left out.", "These are the figures of the magnetic order that is given, and can change much with that order.", "The remaining notes are on the crystal's structure and ground state.", "r²SCAN can give a metal moments that are too large, or that the real one lacks, and can choose the wrong order."], "structure": {"cell": {"a": 4.175, "b": 12.844, "c": 3.493}, "sites": [["Ti", "2a", 0, 0, 0], ["Ti", "4i", 0, 0.3303, 0], ["V", "2c", 0.5, 0, 0.5], ["Ga", "4j", 0, 0.1561, 0.5]], "relaxed_in": "r²SCAN", "starting_structure": "a calculated one from the Alexandria database"}, "values": {"plasma_frequency_eV": 2.73, "rms_fermi_velocity_1e5_m_per_s": 2.53, "resistivity_times_mean_free_path_1e-16_ohm_m2": 18.2, "lowest_plasma_frequency_eV": 2.63, "highest_plasma_frequency_eV": 2.77, "resistivity_times_mean_free_path_along_best_axis_1e-16_ohm_m2": 17.8, "resistivity_times_mean_free_path_along_worst_axis_1e-16_ohm_m2": 18.8, "spin_polarisation_of_current_percent": -15}, "ground_state": {"method": "r²SCAN", "program": "dft", "energy_above_hull_meV_per_atom": 36, "magnetic_order": "ferromagnetic"}, "notes_on_the_results": {"notes": ["The plasma frequency is 2.77 eV along c, 2.77 along a and 2.63 along b, with a root mean square of 2.73.", "The resistivity times λ is 17.8 × 10⁻¹⁶ Ω m² along a, 17.9 along b and 18.8 along c, with a harmonic mean of 18.2.", "The mean plasma frequency is 1.77 eV for the majority spin and 2.07 eV for the minority spin, which add in squares. In these sums the two spins have 0.21 and 0.48 states per eV and atom, with root-mean-square velocities of 3.00 and 2.30 × 10⁵ m/s. With one relaxation time, the current's spin polarisation is 15%, in favour of the minority spin.", "The remaining notes are on the crystal's structure and ground state.", "The crystal lies 36 meV per atom above another structure of this formula, one built by analogy with a form of Ti₃NbAl₂, in space group P-3m1."]}, "run_times": {"this_property": ["r²SCAN single point with band energies, 8 runs (6 atoms, 896 k-points, spin-polarised): from 15 s (bands at 138 k-points) to 35 s (bands at 961 k-points) on 16 vCPUs, summing to 3.3 min.", "BoltzTraP2, band interpolation and Boltzmann transport, 4 runs (6 atoms, 11 bands): from 5 s (138 irreducible k-points) to 52 s (2,508 irreducible k-points) on 4 vCPUs (AMD EPYC), summing to 72 s.", "Together these used 58 vCPU-minutes."]}}